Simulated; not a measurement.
{"pair": "Mn–Cs", "atomic_numbers": [25, 55], "series": ["Short-range repulsion between Mn and another atom", "Short-range repulsion between Cs and another atom"], "about": "The energy of two neutral atoms as they're pushed together, over that of the separate atoms in the same method. It sets how an ion scatters and slows in plasma etching, sputtering and implantation. Each value is that of the lowest electronic state found with the nuclei at rest. A real collision can be too fast to stay in that state, and can eject electrons, and in a solid the neighbours change the last few eV.", "method": "All-electron calculations in PySCF, spin-unrestricted, with scalar relativity (spin-free X2C), Gaussian nuclei, density fitting and no spin–orbit coupling. The basis is Dyall's uncontracted all-electron triple-zeta one, to which we added even-tempered diffuse functions, and d and f functions in its gaps. It has no counterpoise correction. Of the functionals, r²SCAN is the main one, and only ωB97M-V has a term for dispersion.", "search": "At each distance r²SCAN searched the spins and the numbers of filled σ, π, δ and φ orbitals, in the like double-zeta basis, with real orbitals and the symmetry C2v. It moved one electron at a time, tried the neighbouring distances' configurations and orbitals, and tried opposite spins on the two atoms. The other methods ranked up to twelve of its configurations within 2 eV of its lowest, in that basis. Its own lowest few and each of theirs were then run in the triple-zeta basis, where each method gives its lowest. They all start from r²SCAN's orbitals, so they can miss a state that it puts higher or lacks, as where Hartree–Fock would part the two spins further, or slide into another of the same symmetry. No solution's stability was tested, so one may be a saddle point, and too high. For each free atom, up to eight within 2 eV were run in every method. A d-block atom was also run from every high-spin filling of its s and d orbitals, and of their hybrids. Under about 100 eV, Hartree–Fock then made a like search of its own for the pair, and gives the lower of its two results. MP2 and CCSD(T) weren't run on that search's states.", "correlated_methods": "CCSD(T) is unrestricted MP2 in the triple-zeta basis, plus the difference between CCSD(T) and MP2 in the double-zeta one, without its highest empty orbitals. For the pair it's the lowest over the configurations that are lowest in r²SCAN, ωB97M-V or MP2. A run with an amplitude over 0.6 has broken down, and isn't counted, for the pair or for an atom. CCSD(T) also needs the same Hartree–Fock determinant in both bases. So under 100 eV it isn't given where a jump in the difference between their MP2 correlation energies suggests otherwise, as at about 0.2% of points. MP2 and CCSD(T) correlate the outer 34 of the 80 electrons, and are given only at distances where a gap still lies between those and the rest. In MP2 tests of four heavy pairs that freeze shallow shells, that raised the repulsion by up to 4% at 20 to 110 eV, and by up to 16% at a few eV.", "formulas": "ZBL, Kr–C and Molière aren't calculations of this pair. They're the general screened Coulomb formulas that simulators of sputtering and implantation use, with the last two on Firsov's screening length, as in SDTrimSP's manual (Mutzke et al., report IPP 2019-02).", "numerical_checks": "A sample of 89 pairs was searched again, about twice as widely. Atoms with open d shells are the hardest to search, and there is one such atom in 39 of those pairs, and two in 14. Of the sample's 1845 distances, the second search was over 0.05 eV lower at 5 (at worst by 0.08 eV, for Mg–La at 2.2 Å, or 4% of its energy of 2.11 eV), and the first at 4 (at worst by 0.12 eV, for Br–Zr at 2 Å, or 7.1% of its energy of -1.67 eV). At 24 test geometries of 12 pairs, a much finer grid, exact integrals on the same density, and dropping fewer nearly dependent functions each moved r²SCAN's repulsion by at most 0.004 eV, and at most 0.7%.", "lab_check": "This sort of pair hasn't been checked against measurements, which we have only for pairs of noble gases. Pairs of noble gases missed our check against 26 curves of 14 pairs, which were fitted to the scattering of fast beams between 1954 and 1974, and mostly come from one review (Leonas, Sov. Phys. Usp. 15, 266 (1973)). At the middles of those curves, from 0.4 to 78 eV, r²SCAN's closest approach is off by a mean 5.4% (the mark was 5%, the signed mean is +3.7% and the worst 13%), CCSD(T)'s by 5.4% and the ZBL formula's by 9.7%. In its changes between pairs, of a mean 0.61 Å, r²SCAN is off by 21% (the mark was a third), with the right sign in 219 of the 222 over 0.1 Å.", "doubts": ["Some of these results are doubtful; see the notes after them."], "free_atoms_in_r²SCAN": {"Mn": {"spin": 5, "highest_filled_level_eV": -4.55}, "Cs": {"spin": 1, "highest_filled_level_eV": -2.32}}, "energies_eV": [{"distance_Å": 0.3, "r²SCAN": 8506.2, "LDA": 8483.0, "PBE0": 8501.6, "ωB97M-V": 8506.4, "Hartree–Fock": 8521.3, "ZBL": 8739.9, "Kr–C": 8394.8, "Molière": 8835.8}, {"distance_Å": 0.35, "r²SCAN": 5752.3, "LDA": 5731.1, "PBE0": 5748.9, "ωB97M-V": 5753.6, "Hartree–Fock": 5770.0, "ZBL": 5877.3, "Kr–C": 5647.0, "Molière": 6207.6}, {"distance_Å": 0.4, "r²SCAN": 4041.1, "LDA": 4022.9, "PBE0": 4038.7, "ωB97M-V": 4042.8, "Hartree–Fock": 4058.4, "MP2": 4049.8, "CCSD(T)": 4051.4, "ZBL": 4089.3, "Kr–C": 3920.8, "Molière": 4499.4}, {"distance_Å": 0.45, "r²SCAN": 2899.6, "LDA": 2884.4, "PBE0": 2897.7, "ωB97M-V": 2901.2, "Hartree–Fock": 2915.3, "MP2": 2906.4, "CCSD(T)": 2908.0, "ZBL": 2924.1, "Kr–C": 2792.5, "Molière": 3334.8}, {"distance_Å": 0.5, "r²SCAN": 2079.3, "LDA": 2066.7, "PBE0": 2077.8, "ωB97M-V": 2080.9, "Hartree–Fock": 2092.9, "MP2": 2084.8, "CCSD(T)": 2086.3, "ZBL": 2137.9, "Kr–C": 2031.5, "Molière": 2512.6}, {"distance_Å": 0.6, "r²SCAN": 1120.7, "LDA": 1111.6, "PBE0": 1120.4, "ωB97M-V": 1122.7, "Hartree–Fock": 1133.5, "MP2": 1125.1, "CCSD(T)": 1126.9, "ZBL": 1204.1, "Kr–C": 1131.3, "Molière": 1476.7}, {"distance_Å": 0.7, "r²SCAN": 656.6, "LDA": 649.3, "PBE0": 657.0, "ωB97M-V": 658.8, "Hartree–Fock": 670.1, "MP2": 660.0, "CCSD(T)": 662.5, "ZBL": 714.6, "Kr–C": 664.0, "Molière": 896.0}, {"distance_Å": 0.8, "r²SCAN": 410.1, "LDA": 404.0, "PBE0": 410.9, "ωB97M-V": 412.3, "Hartree–Fock": 423.9, "MP2": 412.4, "CCSD(T)": 415.4, "ZBL": 441.0, "Kr–C": 405.2, "Molière": 555.8}, {"distance_Å": 0.9, "r²SCAN": 258.5, "LDA": 252.9, "PBE0": 259.6, "ωB97M-V": 260.8, "Hartree–Fock": 273.7, "MP2": 259.5, "CCSD(T)": 263.3, "ZBL": 280.5, "Kr–C": 254.5, "Molière": 350.4}, {"distance_Å": 1.0, "r²SCAN": 162.3, "LDA": 157.5, "PBE0": 163.3, "ωB97M-V": 164.1, "Hartree–Fock": 175.6, "MP2": 162.4, "CCSD(T)": 165.9, "ZBL": 182.9, "Kr–C": 163.4, "Molière": 223.7}, {"distance_Å": 1.1, "r²SCAN": 105.3, "LDA": 101.0, "PBE0": 106.2, "ωB97M-V": 106.8, "Hartree–Fock": 117.1, "MP2": 105.2, "CCSD(T)": 108.1, "ZBL": 121.9, "Kr–C": 106.6, "Molière": 144.2}, {"distance_Å": 1.2, "r²SCAN": 70.34, "LDA": 67.2, "PBE0": 71.23, "ωB97M-V": 71.83, "Hartree–Fock": 80.07, "MP2": 70.67, "CCSD(T)": 72.92, "ZBL": 82.81, "Kr–C": 70.48, "Molière": 93.79}, {"distance_Å": 1.3, "r²SCAN": 46.92, "LDA": 43.91, "PBE0": 47.72, "ωB97M-V": 48.21, "Hartree–Fock": 56.41, "MP2": 46.57, "CCSD(T)": 49.06, "ZBL": 57.23, "Kr–C": 47.05, "Molière": 61.42}, {"distance_Å": 1.4, "r²SCAN": 31.49, "LDA": 28.45, "PBE0": 31.99, "ωB97M-V": 32.38, "Hartree–Fock": 40.09, "MP2": 30.45, "CCSD(T)": 33.11, "ZBL": 40.19, "Kr–C": 31.66, "Molière": 40.46}, {"distance_Å": 1.5, "r²SCAN": 21.19, "LDA": 18.37, "PBE0": 21.71, "ωB97M-V": 22.03, "Hartree–Fock": 29.03, "MP2": 20.26, "CCSD(T)": 22.99, "ZBL": 28.64, "Kr–C": 21.44, "Molière": 26.79}, {"distance_Å": 1.6, "r²SCAN": 14.41, "LDA": 11.78, "PBE0": 14.93, "ωB97M-V": 15.21, "Hartree–Fock": 21.59, "MP2": 13.55, "CCSD(T)": 16.06, "ZBL": 20.68, "Kr–C": 14.59, "Molière": 17.81}, {"distance_Å": 1.8, "r²SCAN": 7.036, "LDA": 4.794, "PBE0": 7.562, "ωB97M-V": 7.76, "Hartree–Fock": 12.72, "MP2": 6.975, "CCSD(T)": 8.329, "ZBL": 11.17, "Kr–C": 6.853, "Molière": 7.969}, {"distance_Å": 2.0, "r²SCAN": 3.523, "LDA": 2.067, "PBE0": 4.031, "ωB97M-V": 4.266, "Hartree–Fock": 8.013, "MP2": 5.234, "CCSD(T)": 4.755, "ZBL": 6.273, "Kr–C": 3.261, "Molière": 3.609}, {"distance_Å": 2.2, "r²SCAN": 1.926, "LDA": 0.745, "PBE0": 2.367, "ωB97M-V": 2.545, "Hartree–Fock": 4.884, "MP2": 3.086, "CCSD(T)": 3.028, "ZBL": 3.635, "Kr–C": 1.568, "Molière": 1.651}, {"distance_Å": 2.4, "r²SCAN": 1.064, "LDA": 0.145, "PBE0": 1.462, "ωB97M-V": 1.621, "Hartree–Fock": 3.191, "MP2": 2.076, "CCSD(T)": 2.107, "ZBL": 2.158, "Kr–C": 0.761, "Molière": 0.762}, {"distance_Å": 2.6, "r²SCAN": 0.53, "LDA": -0.211, "PBE0": 0.91, "ωB97M-V": 1.078, "Hartree–Fock": 2.239, "MP2": 1.604, "CCSD(T)": 1.524, "ZBL": 1.305, "Kr–C": 0.372, "Molière": 0.354}, {"distance_Å": 2.8, "r²SCAN": 0.197, "LDA": -0.421, "PBE0": 0.557, "ωB97M-V": 0.746, "Hartree–Fock": 1.634, "MP2": 1.148, "CCSD(T)": 1.103, "ZBL": 0.8, "Kr–C": 0.183, "Molière": 0.165}, {"distance_Å": 3.0, "r²SCAN": 0.002, "LDA": -0.519, "PBE0": 0.343, "ωB97M-V": 0.556, "Hartree–Fock": 1.16, "MP2": 0.685, "CCSD(T)": 0.711, "ZBL": 0.496, "Kr–C": 0.09, "Molière": 0.078}, {"distance_Å": 3.25, "r²SCAN": -0.105, "LDA": -0.571, "PBE0": 0.216, "ωB97M-V": 0.305, "Hartree–Fock": 0.756, "MP2": 0.295, "CCSD(T)": 0.307, "ZBL": 0.276, "Kr–C": 0.038, "Molière": 0.03}], "closest_approach": {"about": "The turning point of a head-on collision with that energy in the centre-of-mass frame, by interpolating each method's energies.", "values": [{"energy_eV": 1, "distance_Å": {"r²SCAN": 2.419, "LDA": 2.147, "PBE0": 2.561, "ωB97M-V": 2.639, "Hartree–Fock": 3.086, "MP2": 2.861, "CCSD(T)": 2.851, "ZBL": 2.708, "Kr–C": 2.324, "Molière": 2.329}, "formulas'_errors_in_%_of_r²SCAN's_distance": {"ZBL": 11.9, "Kr–C": -3.9, "Molière": -3.7}, "of_the_methods_but_Hartree–Fock": {"spread_in_%_of_r²SCAN's_distance": 29.5, "against_ZBL": "they disagree on the sign"}}, {"energy_eV": 3, "distance_Å": {"r²SCAN": 2.051, "LDA": 1.913, "PBE0": 2.108, "ωB97M-V": 2.133, "Hartree–Fock": 2.432, "MP2": 2.213, "CCSD(T)": 2.205, "ZBL": 2.273, "Kr–C": 2.023, "Molière": 2.047}, "formulas'_errors_in_%_of_r²SCAN's_distance": {"ZBL": 10.8, "Kr–C": -1.4, "Molière": -0.2}, "of_the_methods_but_Hartree–Fock": {"spread_in_%_of_r²SCAN's_distance": 14.6, "against_ZBL": "all stop the atoms closer together"}}, {"energy_eV": 10, "distance_Å": {"r²SCAN": 1.7, "LDA": 1.636, "PBE0": 1.715, "ωB97M-V": 1.722, "Hartree–Fock": 1.903, "MP2": 1.68, "CCSD(T)": 1.741, "ZBL": 1.837, "Kr–C": 1.7, "Molière": 1.743}, "formulas'_errors_in_%_of_r²SCAN's_distance": {"ZBL": 8.1, "Kr–C": 0.0, "Molière": 2.5}, "of_the_methods_but_Hartree–Fock": {"spread_in_%_of_r²SCAN's_distance": 6.2, "against_ZBL": "all stop the atoms closer together"}}, {"energy_eV": 30, "distance_Å": {"r²SCAN": 1.412, "LDA": 1.388, "PBE0": 1.416, "ωB97M-V": 1.42, "Hartree–Fock": 1.489, "MP2": 1.404, "CCSD(T)": 1.426, "ZBL": 1.486, "Kr–C": 1.414, "Molière": 1.472}, "formulas'_errors_in_%_of_r²SCAN's_distance": {"ZBL": 5.2, "Kr–C": 0.1, "Molière": 4.3}, "of_the_methods_but_Hartree–Fock": {"spread_in_%_of_r²SCAN's_distance": 2.7, "against_ZBL": "all stop the atoms closer together"}}, {"energy_eV": 100, "distance_Å": {"r²SCAN": 1.112, "LDA": 1.102, "PBE0": 1.115, "ωB97M-V": 1.116, "Hartree–Fock": 1.141, "MP2": 1.112, "CCSD(T)": 1.119, "ZBL": 1.151, "Kr–C": 1.115, "Molière": 1.185}, "formulas'_errors_in_%_of_r²SCAN's_distance": {"ZBL": 3.4, "Kr–C": 0.3, "Molière": 6.5}, "of_the_methods_but_Hartree–Fock": {"spread_in_%_of_r²SCAN's_distance": 1.5, "against_ZBL": "all stop the atoms closer together"}}, {"energy_eV": 300, "distance_Å": {"r²SCAN": 0.868, "LDA": 0.864, "PBE0": 0.868, "ωB97M-V": 0.869, "Hartree–Fock": 0.879, "MP2": 0.869, "CCSD(T)": 0.871, "ZBL": 0.885, "Kr–C": 0.864, "Molière": 0.934}, "formulas'_errors_in_%_of_r²SCAN's_distance": {"ZBL": 2.0, "Kr–C": -0.4, "Molière": 7.7}, "of_the_methods_but_Hartree–Fock": {"spread_in_%_of_r²SCAN's_distance": 0.9, "against_ZBL": "all stop the atoms closer together"}}, {"energy_eV": 1000, "distance_Å": {"r²SCAN": 0.62, "LDA": 0.619, "PBE0": 0.62, "ωB97M-V": 0.621, "Hartree–Fock": 0.623, "MP2": 0.621, "CCSD(T)": 0.621, "ZBL": 0.635, "Kr–C": 0.622, "Molière": 0.678}, "formulas'_errors_in_%_of_r²SCAN's_distance": {"ZBL": 2.3, "Kr–C": 0.4, "Molière": 9.3}, "of_the_methods_but_Hartree–Fock": {"spread_in_%_of_r²SCAN's_distance": 0.4, "against_ZBL": "all stop the atoms closer together"}}, {"energy_eV": 3000, "distance_Å": {"r²SCAN": 0.4449, "LDA": 0.4441, "PBE0": 0.4448, "ωB97M-V": 0.4449, "Hartree–Fock": 0.4457, "MP2": 0.4452, "CCSD(T)": 0.4453, "ZBL": 0.446, "Kr–C": 0.4392, "Molière": 0.4684}, "formulas'_errors_in_%_of_r²SCAN's_distance": {"ZBL": 0.3, "Kr–C": -1.3, "Molière": 5.3}, "of_the_methods_but_Hartree–Fock": {"spread_in_%_of_r²SCAN's_distance": 0.3, "against_ZBL": "all stop the atoms closer together"}}]}, "momentum_transfer_cross_section": {"about": "The classical scattering integral of 1 − cos θ over the impact area, at that energy in the centre-of-mass frame, by our own quadrature. A calculated curve counts only where it's positive, so the pair's attraction is left out. The nuclear stopping is the energy that the moving atom loses to one at rest, integrated over the impact area, and so is that area times half its loss in a head-on collision. It's for the elements' mean masses, and leaves out electronic stopping.", "values": [{"energy_eV": 100, "area_Å²": {"r²SCAN": 4.51, "LDA": 4.44, "PBE0": 4.52, "ωB97M-V": 4.54, "MP2": 4.48, "CCSD(T)": 4.56, "ZBL": 4.85, "Kr–C": 4.52, "Molière": 5.03}, "formulas'_errors_in_%_of_r²SCAN's_area": {"ZBL": 7.6, "Kr–C": 0.3, "Molière": 11.6}, "nuclear_stopping": {"Mn on Cs": {"energy_in_the_laboratory_eV": 141, "eV_Å²": {"r²SCAN": 264.0, "ZBL": 284.0}}, "Cs on Mn": {"energy_in_the_laboratory_eV": 342, "eV_Å²": {"r²SCAN": 638.0, "ZBL": 686.0}}}}, {"energy_eV": 300, "area_Å²": {"r²SCAN": 2.8, "LDA": 2.77, "PBE0": 2.81, "ωB97M-V": 2.81, "MP2": 2.8, "CCSD(T)": 2.82, "ZBL": 2.94, "Kr–C": 2.8, "Molière": 3.23}, "formulas'_errors_in_%_of_r²SCAN's_area": {"ZBL": 5.0, "Kr–C": -0.1, "Molière": 15.4}, "nuclear_stopping": {"Mn on Cs": {"energy_in_the_laboratory_eV": 424, "eV_Å²": {"r²SCAN": 491.0, "ZBL": 516.0}}, "Cs on Mn": {"energy_in_the_laboratory_eV": 1026, "eV_Å²": {"r²SCAN": 1190.0, "ZBL": 1250.0}}}}, {"energy_eV": 1000, "area_Å²": {"r²SCAN": 1.51, "LDA": 1.5, "PBE0": 1.51, "ωB97M-V": 1.51, "MP2": 1.51, "CCSD(T)": 1.51, "ZBL": 1.57, "Kr–C": 1.51, "Molière": 1.79}, "formulas'_errors_in_%_of_r²SCAN's_area": {"ZBL": 4.4, "Kr–C": 0.2, "Molière": 18.9}, "nuclear_stopping": {"Mn on Cs": {"energy_in_the_laboratory_eV": 1413, "eV_Å²": {"r²SCAN": 881.0, "ZBL": 919.0}}, "Cs on Mn": {"energy_in_the_laboratory_eV": 3419, "eV_Å²": {"r²SCAN": 2130.0, "ZBL": 2220.0}}}}, {"energy_eV": 3000, "area_Å²": {"r²SCAN": 0.792, "LDA": 0.789, "PBE0": 0.791, "ωB97M-V": 0.792, "MP2": 0.793, "CCSD(T)": 0.793, "ZBL": 0.811, "Kr–C": 0.784, "Molière": 0.916}, "formulas'_errors_in_%_of_r²SCAN's_area": {"ZBL": 2.4, "Kr–C": -1.0, "Molière": 15.7}, "nuclear_stopping": {"Mn on Cs": {"energy_in_the_laboratory_eV": 4240, "eV_Å²": {"r²SCAN": 1390.0, "ZBL": 1420.0}}, "Cs on Mn": {"energy_in_the_laboratory_eV": 10258, "eV_Å²": {"r²SCAN": 3360.0, "ZBL": 3440.0}}}}]}, "electronic_states": {"about": "In r²SCAN. The screening is the energy as a share of the bare nuclei's repulsion. The spin is the excess of electrons with one spin over those with the other, or 2S. Where S² is well over S(S + 1), the determinant mixes several spin states, and its spin needn't be the true ground state's. Other methods' spins are given where their lowest configuration's differs. A dipole is positive if the second atom's end is. The next configuration's energy is over the lowest's, and is given only where one that was run lies within 1 eV. It has to differ in its numbers of σ, π, δ or φ electrons, or of doubly filled orbitals.", "values": [{"distance_Å": 0.3, "screening": 0.129, "electrons": "32 σ, 32 π, 12 δ, 4 φ", "spin": 0, "S²": 0.0, "highest_filled_level_eV": -4.0, "dipole_D": 0.99, "starts_tried": 11}, {"distance_Å": 0.35, "screening": 0.102, "electrons": "31 σ, 33 π, 12 δ, 4 φ", "spin": 2, "S²": 2.01, "highest_filled_level_eV": -3.57, "dipole_D": 0.47, "starts_tried": 18}, {"distance_Å": 0.4, "screening": 0.0816, "electrons": "31 σ, 36 π, 12 δ, 1 φ", "spin": 2, "S²": 2.01, "highest_filled_level_eV": -5.83, "dipole_D": 1.22, "starts_tried": 17}, {"distance_Å": 0.45, "screening": 0.0659, "electrons": "32 σ, 36 π, 12 δ", "spin": 0, "S²": 0.0, "highest_filled_level_eV": -6.13, "dipole_D": -0.11, "starts_tried": 7}, {"distance_Å": 0.5, "screening": 0.0525, "electrons": "32 σ, 36 π, 12 δ", "spin": 0, "S²": 0.0, "highest_filled_level_eV": -5.99, "dipole_D": -0.47, "starts_tried": 6}, {"distance_Å": 0.6, "screening": 0.034, "electrons": "32 σ, 36 π, 12 δ", "spin": 0, "S²": 0.0, "highest_filled_level_eV": -5.59, "dipole_D": -0.65, "starts_tried": 5}, {"distance_Å": 0.7, "screening": 0.0232, "electrons": "32 σ, 36 π, 12 δ", "spin": 0, "S²": 0.0, "highest_filled_level_eV": -4.89, "dipole_D": 0.81, "starts_tried": 5}, {"distance_Å": 0.8, "screening": 0.0166, "electrons": "32 σ, 36 π, 12 δ", "spin": 0, "S²": 0.0, "highest_filled_level_eV": -4.38, "dipole_D": 2.74, "starts_tried": 6}, {"distance_Å": 0.9, "screening": 0.0118, "electrons": "32 σ, 36 π, 12 δ", "spin": 0, "S²": 0.0, "highest_filled_level_eV": -4.65, "dipole_D": 1.23, "starts_tried": 7}, {"distance_Å": 1.0, "screening": 0.0082, "electrons": "32 σ, 36 π, 12 δ", "spin": 0, "S²": 0.0, "highest_filled_level_eV": -5.52, "dipole_D": 1.25, "starts_tried": 9}, {"distance_Å": 1.1, "screening": 0.00585, "electrons": "32 σ, 36 π, 12 δ", "spin": 0, "S²": 0.0, "highest_filled_level_eV": -4.98, "dipole_D": 1.31, "starts_tried": 14}, {"distance_Å": 1.2, "screening": 0.00426, "electrons": "33 σ, 36 π, 11 δ", "spin": 2, "S²": 2.01, "highest_filled_level_eV": -4.87, "dipole_D": 0.1, "next_configuration_eV": 0.34, "starts_tried": 18}, {"distance_Å": 1.3, "screening": 0.00308, "electrons": "34 σ, 35 π, 11 δ", "spin": 2, "S²": 2.01, "highest_filled_level_eV": -3.83, "dipole_D": -0.35, "next_configuration_eV": 0.32, "starts_tried": 20}, {"distance_Å": 1.4, "screening": 0.00223, "electrons": "34 σ, 35 π, 11 δ", "spin": 2, "S²": 2.01, "highest_filled_level_eV": -3.31, "dipole_D": -0.23, "spin_in_other_methods": {"Hartree–Fock": 4}, "next_configuration_eV": 0.01, "starts_tried": 19}, {"distance_Å": 1.5, "screening": 0.00161, "electrons": "34 σ, 36 π, 10 δ", "spin": 0, "S²": 1.0, "highest_filled_level_eV": -3.65, "dipole_D": -0.2, "spin_in_other_methods": {"LDA": 2, "PBE0": 2, "ωB97M-V": 2, "Hartree–Fock": 4, "MP2": 2}, "next_configuration_eV": 0.18, "starts_tried": 23}, {"distance_Å": 1.6, "screening": 0.00116, "electrons": "34 σ, 36 π, 10 δ", "spin": 0, "S²": 1.0, "highest_filled_level_eV": -3.43, "dipole_D": 0.15, "spin_in_other_methods": {"LDA": 2, "PBE0": 2, "ωB97M-V": 2, "Hartree–Fock": 4, "CCSD(T)": 2}, "next_configuration_eV": 0.3, "starts_tried": 23}, {"distance_Å": 1.8, "screening": 0.00064, "electrons": "34 σ, 36 π, 10 δ", "spin": 2, "S²": 2.34, "highest_filled_level_eV": -3.0, "dipole_D": 2.41, "spin_in_other_methods": {"Hartree–Fock": 4}, "next_configuration_eV": 0.01, "starts_tried": 23}, {"distance_Å": 2.0, "screening": 0.000356, "electrons": "35 σ, 35 π, 10 δ", "spin": 4, "S²": 6.13, "highest_filled_level_eV": -3.02, "dipole_D": 5.59, "next_configuration_eV": 0.35, "starts_tried": 24}, {"distance_Å": 2.2, "screening": 0.000214, "electrons": "35 σ, 35 π, 10 δ", "spin": 4, "S²": 6.25, "highest_filled_level_eV": -2.85, "dipole_D": 6.07, "spin_in_other_methods": {"Hartree–Fock": 8, "MP2": 2}, "next_configuration_eV": 0.54, "starts_tried": 16}, {"distance_Å": 2.4, "screening": 0.000129, "electrons": "35 σ, 35 π, 10 δ", "spin": 4, "S²": 6.33, "highest_filled_level_eV": -2.62, "dipole_D": 6.38, "spin_in_other_methods": {"Hartree–Fock": 8}, "next_configuration_eV": 0.43, "starts_tried": 18}, {"distance_Å": 2.6, "screening": 6.96e-05, "electrons": "35 σ, 35 π, 10 δ", "spin": 4, "S²": 6.41, "highest_filled_level_eV": -2.29, "dipole_D": 6.53, "spin_in_other_methods": {"Hartree–Fock": 8}, "next_configuration_eV": 0.35, "starts_tried": 22}, {"distance_Å": 2.8, "screening": 2.78e-05, "electrons": "35 σ, 35 π, 10 δ", "spin": 4, "S²": 6.5, "highest_filled_level_eV": -2.02, "dipole_D": 6.72, "spin_in_other_methods": {"Hartree–Fock": 6, "MP2": 6, "CCSD(T)": 6}, "next_configuration_eV": 0.31, "starts_tried": 22}, {"distance_Å": 3.0, "screening": 2.41e-07, "electrons": "35 σ, 35 π, 10 δ", "spin": 4, "S²": 6.58, "highest_filled_level_eV": -1.82, "dipole_D": 7.0, "spin_in_other_methods": {"Hartree–Fock": 6, "MP2": 6, "CCSD(T)": 6}, "next_configuration_eV": 0.24, "starts_tried": 22}, {"distance_Å": 3.25, "screening": -1.73e-05, "electrons": "35 σ, 35 π, 10 δ", "spin": 4, "S²": 6.66, "highest_filled_level_eV": -1.65, "dipole_D": 7.44, "spin_in_other_methods": {"PBE0": 6, "ωB97M-V": 6, "Hartree–Fock": 6, "MP2": 6, "CCSD(T)": 6}, "next_configuration_eV": 0.11, "starts_tried": 22}]}, "convergence_with_the_basis": [{"distance_Å": 0.45, "r²SCAN_eV": {"double_zeta": 2953.7, "triple_zeta": 2899.6, "quadruple_zeta": 2890.5}, "triple_over_quadruple_in_%": 0.3}, {"distance_Å": 0.9, "r²SCAN_eV": {"double_zeta": 264.5, "triple_zeta": 258.5, "quadruple_zeta": 257.7}, "triple_over_quadruple_in_%": 0.3}, {"distance_Å": 1.4, "r²SCAN_eV": {"double_zeta": 32.23, "triple_zeta": 31.49, "quadruple_zeta": 31.3}, "triple_over_quadruple_in_%": 0.6}, {"distance_Å": 2.0, "r²SCAN_eV": {"double_zeta": 3.599, "triple_zeta": 3.523, "quadruple_zeta": 3.487}, "triple_over_quadruple_in_%": 1.0}], "against_VASP": {"about": "How close VASP's PAW files can come. These are other runs than those above: r²SCAN without spin and with Fermi smearing of 0.3 eV, for the pair and its atoms, so that both codes treat spin and occupations alike. The values are free energies. VASP had its PBE-made files, a cubic box of 11 Å and the stated cutoff. Its error is against PySCF with all electrons, and includes those of its frozen cores, its overlapping spheres, its cutoff and its box, and that of PySCF's basis. The box's reached 3.5% in tests with Cs, at 3 eV. VASP's error is given as a percentage only where the all-electron repulsion is over 3 eV. A null is a run that didn't converge or finish, as VASP's may not where its spheres overlap far.", "values": [{"distance_Å": 1.0, "all_electrons_eV": 157.8, "VASP_eV": {"Mn and Cs_sv at 400 eV": 138.8, "Mn_pv and Cs_sv at 400 eV": 198.9, "Mn_sv_GW and Cs_sv_GW at 900 eV": 193.4}, "error_in_%": {"Mn and Cs_sv at 400 eV": -12.0, "Mn_pv and Cs_sv at 400 eV": 26.1, "Mn_sv_GW and Cs_sv_GW at 900 eV": 22.6}}, {"distance_Å": 1.1, "all_electrons_eV": 100.7, "VASP_eV": {"Mn and Cs_sv at 400 eV": 97.86, "Mn_pv and Cs_sv at 400 eV": 130.6, "Mn_sv_GW and Cs_sv_GW at 900 eV": 132.3}, "error_in_%": {"Mn and Cs_sv at 400 eV": -2.8, "Mn_pv and Cs_sv at 400 eV": 29.7, "Mn_sv_GW and Cs_sv_GW at 900 eV": 31.4}}, {"distance_Å": 1.2, "all_electrons_eV": 66.14, "VASP_eV": {"Mn and Cs_sv at 400 eV": 68.18, "Mn_pv and Cs_sv at 400 eV": 85.09, "Mn_sv_GW and Cs_sv_GW at 900 eV": 90.48}, "error_in_%": {"Mn and Cs_sv at 400 eV": 3.1, "Mn_pv and Cs_sv at 400 eV": 28.6, "Mn_sv_GW and Cs_sv_GW at 900 eV": 36.8}}, {"distance_Å": 1.3, "all_electrons_eV": 42.57, "VASP_eV": {"Mn and Cs_sv at 400 eV": 46.71, "Mn_pv and Cs_sv at 400 eV": 54.85, "Mn_sv_GW and Cs_sv_GW at 900 eV": 60.61}, "error_in_%": {"Mn and Cs_sv at 400 eV": 9.7, "Mn_pv and Cs_sv at 400 eV": 28.9, "Mn_sv_GW and Cs_sv_GW at 900 eV": 42.4}}, {"distance_Å": 1.4, "all_electrons_eV": 27.11, "VASP_eV": {"Mn and Cs_sv at 400 eV": 31.28, "Mn_pv and Cs_sv at 400 eV": 34.72, "Mn_sv_GW and Cs_sv_GW at 900 eV": 38.29}, "error_in_%": {"Mn and Cs_sv at 400 eV": 15.4, "Mn_pv and Cs_sv at 400 eV": 28.1, "Mn_sv_GW and Cs_sv_GW at 900 eV": 41.3}}, {"distance_Å": 1.5, "all_electrons_eV": 16.97, "VASP_eV": {"Mn and Cs_sv at 400 eV": 20.4, "Mn_pv and Cs_sv at 400 eV": 21.51, "Mn_sv_GW and Cs_sv_GW at 900 eV": 22.54}, "error_in_%": {"Mn and Cs_sv at 400 eV": 20.2, "Mn_pv and Cs_sv at 400 eV": 26.8, "Mn_sv_GW and Cs_sv_GW at 900 eV": 32.8}}, {"distance_Å": 1.6, "all_electrons_eV": 10.29, "VASP_eV": {"Mn and Cs_sv at 400 eV": 12.89, "Mn_pv and Cs_sv at 400 eV": 13.03, "Mn_sv_GW and Cs_sv_GW at 900 eV": 12.61}, "error_in_%": {"Mn and Cs_sv at 400 eV": 25.2, "Mn_pv and Cs_sv at 400 eV": 26.6, "Mn_sv_GW and Cs_sv_GW at 900 eV": 22.5}}, {"distance_Å": 1.8, "all_electrons_eV": 3.13, "VASP_eV": {"Mn and Cs_sv at 400 eV": 4.478, "Mn_pv and Cs_sv at 400 eV": 4.319, "Mn_sv_GW and Cs_sv_GW at 900 eV": 3.673}, "error_in_%": {"Mn and Cs_sv at 400 eV": 43.1, "Mn_pv and Cs_sv at 400 eV": 38.0, "Mn_sv_GW and Cs_sv_GW at 900 eV": 17.3}}, {"distance_Å": 2.0, "all_electrons_eV": 0.319, "VASP_eV": {"Mn and Cs_sv at 400 eV": 0.988, "Mn_pv and Cs_sv at 400 eV": 0.939, "Mn_sv_GW and Cs_sv_GW at 900 eV": 0.573}}, {"distance_Å": 2.2, "all_electrons_eV": -0.632, "VASP_eV": {"Mn and Cs_sv at 400 eV": -0.286, "Mn_pv and Cs_sv at 400 eV": -0.283, "Mn_sv_GW and Cs_sv_GW at 900 eV": -0.506}}]}, "notes_on_the_results": {"doubts": ["At 1.6, 1.8, 2, 2.2, 2.4, 2.6 Å a coupled-cluster amplitude is over 0.25, so one determinant describes the pair poorly, and MP2 and CCSD(T) are less sure there.", "At 1.5, 1.6 Å MP2 is over 1.5 eV and over 10% from CCSD(T), so its second order isn't enough there."]}, "run_times": ["a free atom's levels in PySCF, in r²SCAN and then Hartree–Fock, to choose its frozen core, 2 runs (1 atoms): 6 to 7 s each on 16 vCPUs (AMD EPYC).", "all-electron runs of a free atom in PySCF: a search of its configurations in r²SCAN, and then LDA, PBE0, ωB97M-V, Hartree–Fock, MP2 and CCSD(T), 2 runs (1 atoms): 37 to 116 s each on 16 vCPUs (AMD EPYC).", "all-electron runs of the pair at each distance in PySCF: a search of its configurations in r²SCAN, and then LDA, PBE0, ωB97M-V, Hartree–Fock, MP2 and CCSD(T) (2 atoms): 12,453 s on 32 vCPUs (Intel Xeon).", "a search of the pair's configurations, in all-electron Hartree–Fock in PySCF (2 atoms): 6,301 s on 16 vCPUs (AMD EPYC).", "all-electron runs of a free atom in PySCF, from each high-spin filling of its s and d orbitals: r²SCAN, LDA, PBE0, ωB97M-V, Hartree–Fock, MP2 and CCSD(T) (1 atoms): 79 s on 16 vCPUs (Intel Xeon).", "all-electron r²SCAN single points without spin in PySCF, of the pair and its atoms (2 atoms): 238 s on 16 vCPUs (AMD EPYC)."]}